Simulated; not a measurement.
{"formula": "MnAu6In", "space_group": "C2/m", "property": "magnetic moments under pressure", "method": {"name": "r²SCAN, from cells of slightly less and more volume with the shape and atoms relaxed, at 0 K", "program": "dft", "known_error": "In our tests of r²SCAN on three strongly magnetic metals, the net moment's fall with pressure was within 12% of the measured one in two of them, but three times too small in YFe₂, and in 29 crystals whose d ln m/d ln V was 1 or more, another meta-GGA found no magnetic order in half, and typically differed by a factor of two in the rest."}, "notes": ["The values leave out spin–orbit coupling.", "The remaining notes are on the crystal's structure and ground state.", "r²SCAN can give a metal moments that are too large, or that the real one lacks, and can choose the wrong order."], "caution": "The crystal's structure or ground state is in some doubt; see the notes after the results.", "structure": {"cell": {"a": 9.264, "b": 4.099, "c": 8.283, "beta": 115.75}, "sites": [["Mn", "2a", 0, 0, 0], ["Au", "4i", 0.2424, 0, 0.3658], ["Au", "4i", 0.2571, 0, 0.8827], ["Au", "4i", 0.4976, 0, 0.2447], ["In", "2c", 0, 0, 0.5]], "relaxed_in": "r²SCAN", "starting_structure": "a calculated one from the Alexandria database"}, "values": {"log_moment_slope_with_log_volume": 0.19, "hydrostatic_bulk_modulus_GPa": 128}, "ground_state": {"method": "r²SCAN", "program": "dft", "energy_above_hull_meV_per_atom": 16, "magnetic_order": "ferromagnetic", "kind_of_order_is_decided_in_this_method": false}, "notes_on_the_results": {"notes": ["With 2% less and more volume (steps of 0.02 in ln V), and the shape and atoms relaxed, in the same magnetic order, the pressure changes by +2.73 and −2.40 GPa, which is a bulk modulus of 128 GPa. Each 1% of volume changes a by 0.27%, b by 0.28% and c by 0.38%, and the angles too.", "The integral of the spin density's size, which is 0.61 μB per atom, changes by −0.39% when squeezed and by +0.36% when stretched, so d ln m/d ln V is 0.19. The net moment changes by −0.035 and +0.035 μB per formula unit.", "The remaining notes are on the crystal's structure and ground state.", "The magnetic order is undecided, since the lowest states are too close to rank with confidence."]}, "run_times": {"this_property": ["r²SCAN relaxation in a fixed cell, 9 runs (8 atoms, 576 k-points, spin-polarised): from 16 s (2 steps) to 54 s (3 steps) on 16 vCPUs, summing to 4.3 min."]}}